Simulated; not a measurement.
{"formula": "Hf4GeP", "space_group": "P4/mcc", "property": "electric field gradients and quadrupole couplings", "method": {"name": "r²SCAN", "program": "dft", "known_error": "In our tests on 74 crystals, 83 quadrupole couplings of various elements lay typically 10% from the measured ones, and within 25% four times in five, though small ones can be far off."}, "notes": ["The gradients are for atoms at rest. Vzz is the tensor's principal value of largest size. A coupling is the size of eQVzz/h, for the isotope's tabulated quadrupole moment Q (Stone, IAEA, INDC(NDS)-0833, 2021).", "Spin–orbit coupling is left out, which can move the gradients at and beside Hf. In our tests it moved some heavy elements' by next to nothing, and Bi's in Bi₂Se₃ by over half."], "caution": "Some of these results are doubtful; see the notes after them.", "structure": {"cell": {"a": 6.46, "c": 5.291}, "sites": [["Hf", "8m", 0.1637, 0.3473, 0], ["Ge", "2a", 0, 0, 0.25], ["P", "2c", 0.5, 0.5, 0.25]], "relaxed_in": "r²SCAN", "starting_structure": "a calculated one from the Alexandria database"}, "values": {"sites": {"Hf": {"Vzz_1e21_V_per_m2": -5.74, "asymmetry": 0.98, "isotope": "177Hf", "quadrupole_coupling_size_MHz": 468, "highest_NQR_line_MHz": 90.0}, "Ge": {"Vzz_1e21_V_per_m2": 12.5, "asymmetry": 0.0, "Vzz_axis": "along c (towards a neighbouring Ge)", "isotope": "73Ge", "quadrupole_coupling_size_MHz": 59.3, "highest_NQR_line_MHz": 9.88}, "P": {"Vzz_1e21_V_per_m2": 6.88, "asymmetry": 0.0}}}, "ground_state": {"method": "r²SCAN", "program": "dft", "energy_above_hull_meV_per_atom": 15, "magnetic_order": "none"}, "notes_on_the_results": {"notes": ["By Löwdin's projections, Ge's p orbital along the axis of Vzz holds 0.85 electrons, and the two across it 1.13 each on average. These counts move charge from anions to cations, so they compare only between sites with like neighbours, and to about 0.03 electron. In our tests such counts followed large changes of a gradient, but not always those of about 10%.", "At Hf and P, a coarser mesh of k-points may change the gradient by up to a quarter, or by 0.04 × 10²¹ V/m² where it is small.", "Where the asymmetry is near 1, Vzz's sign and axis say little."]}, "run_times": {"this_property": ["r²SCAN single point with electric field gradients (12 atoms, 800 k-points): 15 s on 16 vCPUs (AMD EPYC).", "r²SCAN single point with electric field gradients (12 atoms, 384 k-points): 26 s on 4 vCPUs (AMD EPYC).", "r²SCAN single point (12 atoms, 384 k-points): 38 s on 4 vCPUs (AMD EPYC).", "Together these used 8.3 vCPU-minutes."]}}